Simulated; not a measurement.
{"formula": "Mg3Al4Ge2", "space_group": "P-62m", "property": "plasma frequency and Fermi velocity", "method": {"name": "r²SCAN", "program": "The DFT code and BoltzTraP2 26.3.1", "known_error": "In our tests on 28 metals, its plasma frequencies missed the measured ones by 13% in the median and were mostly too high, most of all in the magnets Fe and FeSn, at 1.7 and 2.6 times the measured."}, "notes": ["BoltzTraP2 interpolated the bands from 1650 irreducible k-points. The sums over the Fermi surface are at 300 K, without spin–orbit coupling. The plasma frequency is Drude's, unscreened. All electrons are taken to have one mean free path λ, which isn't calculated. Correlations that make electrons heavier are left out."], "values": {"plasma_frequency_eV": 5.66, "rms_fermi_velocity_1e5_m_per_s": 8.16, "resistivity_times_mean_free_path_1e-16_ohm_m2": 13.5, "lowest_plasma_frequency_eV": 4.95, "highest_plasma_frequency_eV": 6.86, "resistivity_times_mean_free_path_along_best_axis_1e-16_ohm_m2": 9.89, "resistivity_times_mean_free_path_along_worst_axis_1e-16_ohm_m2": 16.5}, "structure": {"cell": {"a": 6.754, "c": 4.208}, "sites": [["Mg", "3f", 0.421, 0, 0], ["Al", "1a", 0, 0, 0], ["Al", "3g", 0.7529, 0, 0.5], ["Ge", "2d", "1/3", "2/3", 0.5]], "relaxed_in": "r²SCAN", "starting_structure": "a calculated one from the Alexandria database"}, "ground_state": {"method": "r²SCAN", "program": "dft", "energy_above_hull_meV_per_atom": 106, "magnetic_order": "none"}, "notes_on_the_results": {"notes": ["The plasma frequency is 4.95 eV in the ab plane and 6.86 along c, with a root mean square of 5.66. On their own k-mesh, these sums have 0.34 states per eV and atom at the Fermi level.", "The resistivity times λ is 16.5 × 10⁻¹⁶ Ω m² in the ab plane and 9.89 along c, with a harmonic mean of 13.5."]}, "run_times": {"this_property": ["r²SCAN single point with band energies (9 atoms, 360 k-points, bands at 48 k-points): 22 s on 4 vCPUs (Intel Xeon).", "r²SCAN single point with band energies, 8 runs (9 atoms, 360 k-points): from 6 s (bands at 126 k-points) to 28 s (bands at 1,650 k-points) on 16 vCPUs, summing to 1.7 min.", "BoltzTraP2, band interpolation and Boltzmann transport, 5 runs (9 atoms, 6 bands): from 10 s (48 irreducible k-points) to 31 s (1,650 irreducible k-points) on 4 vCPUs (AMD EPYC), summing to 77 s.", "Together these used 34 vCPU-minutes."]}}